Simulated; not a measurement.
{"formula": "CO2", "space_group": "P4_2/mnm", "property": "band gap", "method": {"name": "HSE06, without phonons or spin–orbit coupling, but for the values that name the coupling", "program": "dft", "known_error": "In our tests on crystals of molecules or rare-gas atoms, HSE06's gap was 2 to 4.6 eV narrower than our G₀W₀'s and 3.8 narrower than one measured band gap, though 0.3 above one edge of absorption."}, "caution": "The crystal's structure or ground state is in some doubt; see the notes after the results.", "structure": {"cell": {"a": 4.193, "c": 4.604}, "sites": [["C", "2a", 0, 0, 0], ["O", "4f", 0.1957, 0.1957, 0]], "relaxed_in": "r²SCAN+rVV10", "starting_structure": "a calculated one from the Materials Project"}, "values": {"band_gap_eV": 8.43, "gap_type": "indirect", "valence_top_at": "A", "conduction_bottom_at": "Γ", "least_direct_gap_eV": 8.95, "least_direct_gap_at": "Γ", "band_gap_with_spin_orbit_eV": 8.43}, "ground_state": {"method": "r²SCAN+rVV10", "program": "dft", "energy_above_hull_meV_per_atom": 9, "band_gap_eV": 7.19, "magnetic_order": "none"}, "notes_on_the_results": {"notes": ["Spin–orbit coupling doesn't change the gap in r²SCAN on this structure, and so is taken not to change HSE06's.", "The remaining notes are on the crystal's structure and ground state.", "The crystal lies 9 meV per atom above another structure of this formula, a measured one (COD 9007643) in space group Pa-3."]}, "run_times": {"this_property": ["HSE06 single point (6 atoms, 64 k-points): 9 s on 16 vCPUs (AMD EPYC).", "r²SCAN single point, 2 runs (6 atoms): 2 s (108 k-points) and 3 s (490 k-points) on 4 vCPUs.", "r²SCAN single point with band energies, 2 runs (6 atoms, 108 k-points): 3 s (bands at 13 k-points) and 6 s (bands at 88 k-points) on 4 vCPUs.", "r²SCAN+SOC single point with band energies (6 atoms, 108 k-points, with a search for the band edges over many further k-points): 4 s on 16 vCPUs (Intel Xeon).", "Together these used 4.4 vCPU-minutes.", "Of these, the runs added for a study of the band edges with spin–orbit coupling (methods run: r²SCAN, r²SCAN+SOC) used 2.0 vCPU-minutes.", "A calculation may also rest on runs that weren't added for it."]}}